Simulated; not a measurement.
{"title": "Further dissociation, on bare anatase TiO₂(101): first AlMe₃ monomer dissociates at its bond to Me; and in this step the fragment gives Me to the face", "sort": "further dissociation", "process": "Steps of this sort occur in chemical vapour and atomic layer deposition. These molecules and this surface are one of many combinations that were calculated for comparison, and need not be a working process.", "equation": "AlMe₂* → AlMe* + Me*", "notation": "A star marks what is bound to the surface. Me is methyl.", "surface": "bare anatase TiO₂(101), carrying the product of AlMe₃ → AlMe₂* + Me*. Its Al atom is bonded to two O of the face's own", "molecules": ["AlMe₃, trimethylaluminium (TMA)"], "series": [{"series": "on several surfaces: first AlMe₃ monomer dissociates at its bond to Me; and in this step the fragment gives Me to the face", "what_changes": "the surface", "here": "bare anatase TiO₂(101)"}, {"series": "on bare anatase TiO₂(101): first MMe₃ dissociates at its bond to Me; and in this step the fragment gives Me to the face", "what_changes": "the central atom M", "here": "Al"}, {"series": "on bare anatase TiO₂(101): AlMe₃ monomer loses one Me after another, the first as it arrives from the gas", "what_changes": "the number of ligands already lost", "here": 1}], "method": {"slab": "The slab was cut from the bulk crystal, with 4 corrugated layers, of which the lowest is held. Its back is bare and relaxed. The cell has r²SCAN+rVV10's own lattice constants. For this record DFT relaxed all but the 36 held atoms of the slab's 157 (AlTi₄₈C₃H₉O₉₆), in a periodic cell of 11.33 by 10.25 Å at 90° (1.16 nm²) that is 30 Å high.", "dft": "Plane-wave PAW DFT in our DFT code, with a cutoff of 540 eV (around which the plane waves fade out), the Γ point alone, Gaussian smearing of 0.01 eV and a dipole correction. Structures were converged on r²SCAN+rVV10's own forces, to 0.03 eV/Å unless a doubt says otherwise, by our optimiser, in which a learned potential only chooses the next point. Each energy is then a single point with a search for lower electronic states, magnetic ones included. The values in HSE06-D3(BJ), rev-vdW-DF2, RPBE and ωB97M-V are such single points on r²SCAN+rVV10's structures, and not those methods' own minima or saddles. RPBE has no dispersion term, so can put a state that dispersion binds, as it does a large adsorbed molecule, far too high.", "search": "Paths were searched with the potential PET-MAD (PET-MAD-S 1.6, learned from r²SCAN without spin), with D3(BJ) added. From 10 choices of reacting atoms it relaxed 202 poses with the bonds half made, tried to climb from 33 of them to saddles, and drove the bonds from 20 other starts, and found 39 paths, repeats included. A second learned potential made 155 further searches for saddles. 7 of the lowest paths were then tried in DFT. The record gives one that runs downhill from the gas if there is one, and otherwise the lowest, preferring those without side reactions. Each saddle has a negative curvature in DFT, and was followed down on both sides. A lower path, or another reaction altogether, may exist.", "zero_point_terms": "They are harmonic, from the vibrations of 19 atoms at and around the reacting bonds, with all the others held. Each is for r²SCAN+rVV10's own states, and needn't suit a method whose value is between others.", "warnings": "The optimiser's points go through the program's interface for dynamics, which can warn of a trajectory's energy whenever the search jumps to an unrelated structure. A real change of electronic state at a given structure shows against its single point, and is then listed as a doubt."}, "known_errors": ["This sort of step hasn't been checked against measurements. Where 17 of our saddles' energies from the gas were set against experiments, mostly for small molecules on silicon and metals, r²SCAN+rVV10 was off by 0.38 eV on average (70% of their mean size), and too low in 16. On the same structures the error was 0.30 eV (55%) in rev-vdW-DF2, 0.28 eV (51%) in RPBE.", "In 97 random steps of this kind, searched with one potential, a second search with twice the tries found a path more than 0.1 eV lower, or one with no barrier, in 16, where barriers averaged 0.9 eV. Three slower ones hadn't ended, and neither search can find a mechanism that wasn't among its routes.", "On our structures, mostly of non-metals, VASP's single points repeated 133 of r²SCAN+rVV10's barriers to 0.008 eV on average (1% of their mean size), and 159 reaction energies to 0.012 eV (1%). A finer k-mesh moved such values by under 0.01 eV on average (under 1%), and by 0.17 eV at most.", "Energies are electronic ones, extrapolated to no smearing, with no zero-point, thermal or entropy terms and no spin–orbit coupling. They hold for this slab and coverage, and the slab's size wasn't varied for this case."], "reacting_bonds": {"site_and_mechanism": "towards a Ti atom bonded to five O, with the Al brought to an O atom bonded to three Ti", "bonds_to_form": ["C150–Ti138"], "bonds_to_break": ["Al145–C150"], "pairs_that_the_search_drew_together": ["Al145–O121"], "bonds_free_to_break_or_stay": ["O121–Ti138"]}, "outcome": "One saddle was found on the path.", "values": [{"quantity": "barrier", "definition": "The energy of the saddle less that of the surface before the step.", "eV": {"r²SCAN+rVV10": 0.67, "HSE06-D3(BJ)": 0.59, "rev-vdW-DF2": 0.73, "RPBE": 0.83, "ωB97M-V": 0.56}, "agreement": "The slab's 4 methods with dispersion span 0.17 eV, or 25% of r²SCAN+rVV10's value.", "zero_point_term_to_add_eV": {"r²SCAN+rVV10": -0.01}}, {"quantity": "reverse barrier", "definition": "The energy of the saddle less that of the path's end.", "eV": {"r²SCAN+rVV10": 0.1, "HSE06-D3(BJ)": 0.12, "rev-vdW-DF2": 0.09, "RPBE": 0.14, "ωB97M-V": 0.11}, "agreement": "The slab's 4 methods with dispersion span 0.03 eV.", "zero_point_term_to_add_eV": {"r²SCAN+rVV10": -0.02}}, {"quantity": "reaction energy", "definition": "The energy of the path's end less that of the surface before the step. It's negative where the step releases energy. The product is the minimum in which this path ends, and may not be the lowest.", "eV": {"r²SCAN+rVV10": 0.57, "HSE06-D3(BJ)": 0.47, "rev-vdW-DF2": 0.64, "RPBE": 0.69, "ωB97M-V": 0.46}, "agreement": "The slab's 4 methods with dispersion agree on the sign, and span 0.18 eV, or 32% of r²SCAN+rVV10's value. RPBE, without dispersion, has the same sign as r²SCAN+rVV10.", "zero_point_term_to_add_eV": {"r²SCAN+rVV10": 0.01}}, {"quantity": "reaction energy to the lowest product found", "definition": "The same equation's energy, to the lowest product of a separate search over sites and conformers, which a learned potential proposed and DFT relaxed. No path to that product was calculated. This case's series take this value. Its route or site, before it relaxed: towards a Ti atom bonded to five O, with the Al brought to an O atom bonded to three Ti. In it O121 is bonded to Al145, Ti115, Ti118 and Ti138; Ti136 is bonded to O130, O126, O142, O127, C154 and O112; Al145 is bonded to O142, O139, O121 and C150; C154 is bonded to H155, H157, H156 and Ti136.", "eV": {"r²SCAN+rVV10": 0.2, "HSE06-D3(BJ)": 0.11, "rev-vdW-DF2": 0.29, "RPBE": 0.43, "ωB97M-V": 0.08}, "agreement": "The slab's 4 methods with dispersion agree on the sign, and span 0.21 eV, or 105% of r²SCAN+rVV10's value. RPBE, without dispersion, has the same sign as r²SCAN+rVV10."}], "notes": ["No rate is given, since the barrier or the vibrations that were calculated don't support one."], "states": {"about": "All of these are r²SCAN+rVV10's, unless a key names another method. An atom's number is its place in the cell, and a bonded neighbour is any atom within about 1.3 times the sum of the covalent radii, which at a saddle can be a mere contact. Energies count from the surface before the step, with any arriving gas far away. An imaginary wavenumber is from DFT's curvature along a direction that the optimiser's model gave, so its size is a lower limit. A slab's gap and edges are those of the whole thin slab at its k-points, surface states and underside included, so they aren't the material's own. The dipole is the whole cell's, and is positive where its positive end is on top.", "in_order": [{"state": "the surface before the step", "is": "a minimum", "energy_eV": 0.0, "lengths_Å": {"C150–Ti138": 2.91, "Al145–C150": 1.98, "Al145–O121": 2.9, "O121–Ti138": 2.05}, "bonded_neighbours_Å": {"O121": "Ti118 1.90, Ti115 1.94, Ti138 2.05", "Ti138": "O114 1.80, O144 1.82, O129 1.95, O132 1.97, O121 2.05", "Al145": "O139 1.87, O142 1.88, C154 1.96, C150 1.98", "C150": "H153 1.09, H152 1.10, H151 1.10, Al145 1.98"}, "bader_charges_e": {"O121": -1.21, "Ti138": 2.3, "Al145": 2.47, "C150": -0.73}, "gap_eV": {"r²SCAN+rVV10": 1.71, "HSE06-D3(BJ)": 2.73}, "band_edges_from_the_vacuum_eV": {"r²SCAN+rVV10": {"highest_filled": -6.75, "lowest_empty": -5.04}, "HSE06-D3(BJ)": {"highest_filled": -7.37, "lowest_empty": -4.64}}, "dipole_e_Å": -0.05}, {"state": "the path's start", "is": "a minimum", "energy_eV": 0.0, "lengths_Å": {"C150–Ti138": 2.91, "Al145–C150": 1.98, "Al145–O121": 2.91, "O121–Ti138": 2.05}}, {"state": "the saddle", "is": "a saddle", "energy_eV": 0.67, "lengths_Å": {"C150–Ti138": 2.13, "Al145–C150": 2.82, "Al145–O121": 1.93, "O121–Ti138": 2.17}, "angles_deg": {"Al145–C150–Ti138": 85, "O121–Ti138–C150": 88}, "imaginary_wavenumber_per_cm": 117, "bonded_neighbours_Å": {"O121": "Al145 1.93, Ti118 2.01, Ti115 2.03, Ti138 2.17", "Ti138": "O144 1.82, O129 1.93, O132 2.00, O114 2.14, O121 2.17, C150 2.13", "Al145": "O139 1.84, O142 1.84, O121 1.93, C154 1.95", "C150": "H152 1.09, H153 1.09, H151 1.09, Ti138 2.13"}, "bader_charges_e": {"O121": -1.41, "Ti138": 2.26, "Al145": 2.5, "C150": -0.49}, "gap_eV": {"r²SCAN+rVV10": 1.79, "HSE06-D3(BJ)": 2.84}, "dipole_e_Å": -0.02}, {"state": "the path's end", "is": "a minimum", "energy_eV": 0.57, "lengths_Å": {"C150–Ti138": 2.08, "Al145–C150": 3.23, "Al145–O121": 1.95, "O121–Ti138": 2.21}, "bonded_neighbours_Å": {"O121": "Al145 1.95, Ti118 2.01, Ti115 2.03, Ti138 2.21", "Ti138": "O144 1.81, O129 1.94, O132 1.98, O121 2.21, O114 2.26, C150 2.08", "Al145": "O139 1.88, O142 1.89, O127 1.95, O121 1.95, C154 1.95", "C150": "H153 1.09, H151 1.09, H152 1.09, Ti138 2.08"}, "bader_charges_e": {"O121": -1.41, "Ti138": 2.23, "Al145": 2.51, "C150": -0.44}, "gap_eV": {"r²SCAN+rVV10": 1.79, "HSE06-D3(BJ)": 2.83}, "dipole_e_Å": -0.09, "other_bonds_since_the_reactants": "O127–Al145 formed, and O114–Ti138 and Ti120–O127 parted"}]}, "structures": {"about": "Positions in Å of the reacting groups and the atoms that hold them, with the vacuum along +z. The slab is periodic in its plane, so two bonded atoms may be printed a cell apart. The minima and saddles are r²SCAN+rVV10's.", "the path's start": "O114 -0.02 7.11 16.46; Ti115 1.90 3.91 17.25; Ti118 -1.87 3.87 17.26; O121 -0.01 4.27 17.26; O127 0.00 0.53 18.05; O129 1.87 5.67 18.09; O132 -1.90 5.65 18.12; Ti138 -0.01 6.18 18.00; O139 1.53 2.67 18.77; O142 -1.53 2.65 18.78; O144 -0.01 7.81 18.82; Al145 0.01 2.91 19.83; C150 -0.07 4.76 20.53; H151 0.61 5.55 20.17; H152 0.25 4.67 21.58; H153 -1.08 5.17 20.58; C154 0.02 1.49 21.18", "the saddle": "O114 -0.04 7.16 16.50; Ti115 1.96 3.88 17.22; Ti118 -1.94 3.86 17.22; O121 0.00 4.01 17.74; O127 0.01 0.65 18.12; O129 1.87 5.64 18.07; O132 -1.90 5.65 17.99; Ti138 0.01 6.09 18.36; O139 1.77 2.60 18.77; O142 -1.75 2.59 18.79; O144 0.06 7.83 18.89; Al145 0.01 2.83 19.27; C150 -0.29 5.42 20.35; H151 -0.75 6.32 20.77; H152 0.64 5.23 20.90; H153 -1.00 4.61 20.57; C154 0.08 2.26 21.13", "the path's end": "O114 -0.03 7.15 16.48; Ti115 1.96 3.87 17.25; Ti118 -1.94 3.84 17.25; O121 0.00 3.93 17.79; O127 0.01 0.84 18.22; O129 1.86 5.62 18.11; O132 -1.89 5.63 18.01; Ti138 -0.01 6.04 18.45; O139 1.86 2.59 18.77; O142 -1.84 2.58 18.80; O144 0.05 7.80 18.89; Al145 0.02 2.55 19.16; C150 -0.32 5.50 20.43; H151 -0.87 6.35 20.86; H152 0.64 5.41 20.95; H153 -0.91 4.60 20.60; C154 0.09 2.26 21.09"}, "run_times": ["search for the lowest product with the learned potential PET-MAD and D3(BJ), 2 runs (157 atoms): 714 to 770 s each on 16 vCPUs (AMD EPYC).", "first guesses at the step's saddles with the learned potential PET-MAD and D3(BJ), 2 runs (157 atoms): 675 to 710 s each on 16 vCPUs (AMD EPYC, Intel Xeon).", "relaxations with a learned potential, and not DFT, 2 runs (157 atoms): 38 to 81 s each on one shared H100.", "checks of the proposed structures with the learned potential PET-MAD and D3(BJ), 3 runs (157 atoms): 44 to 205 s each on 8 vCPUs (AMD EPYC, Intel Xeon).", "r²SCAN+rVV10 relaxation in our DFT code, with the learned potential PET-MAD choosing the steps, 11 runs (144 to 157 atoms): 38 to 286 s each on 16 vCPUs (AMD EPYC, Intel Xeon).", "r²SCAN+rVV10 single point in our DFT code, with a search for lower electronic states, 14 runs (144 to 157 atoms): 80 to 248 s each on 16 vCPUs (AMD EPYC, AMD EPYC 9755, Intel Xeon, Intel Xeon 6975P-C).", "r²SCAN+rVV10 relaxation of a molecule in our DFT code, with the learned potential PET-MAD choosing the steps (13 atoms): 27 s on 8 vCPUs (AMD EPYC).", "r²SCAN+rVV10 single point of a molecule in our DFT code, with a search for lower electronic states (13 atoms): 34 s on 8 vCPUs (AMD EPYC).", "search for the step's paths with the learned potential PET-MAD and D3(BJ) (157 atoms): 5,387 s on 16 vCPUs (Intel Xeon).", "searches for saddles and their ends with a learned potential, and not DFT, 3 runs (157 atoms): 24 to 300 s each on one shared H100.", "turning groups about their bonds, with no energies: 2 s on 4 vCPUs (AMD EPYC).", "r²SCAN+rVV10 search for saddles and their ends in our DFT code, with the learned potential PET-MAD choosing the steps (157 atoms): 1,181 s on 16 vCPUs (AMD EPYC).", "rev-vdW-DF2 single point in our DFT code, with a search for lower electronic states, 2 runs (157 atoms): 98 to 103 s each on 16 vCPUs (AMD EPYC 9755, Intel Xeon).", "RPBE single point in our DFT code, with a search for lower electronic states, 2 runs (157 atoms): 73 to 74 s each on 16 vCPUs (AMD EPYC 9755, Intel Xeon).", "HSE06-D3(BJ) single point in our DFT code, with a search for lower electronic states, 2 runs (157 atoms): 20 to 21 s each on one H100.", "ωB97M-V single point in our DFT code, with a search for lower electronic states, 2 runs (157 atoms): 44 to 49 s each on one H100.", "rev-vdW-DF2 single points on 2 structures in our DFT code, with a search for lower electronic states (157 atoms): 167 s on 16 vCPUs (Intel Xeon 6975P-C).", "RPBE single points on 2 structures in our DFT code, with a search for lower electronic states (157 atoms): 130 s on 16 vCPUs (AMD EPYC 9755).", "HSE06-D3(BJ) single points on 2 structures in our DFT code, with a search for lower electronic states (157 atoms): 39 s on one H100.", "ωB97M-V single points on 2 structures in our DFT code, with a search for lower electronic states (157 atoms): 86 s on one H100.", "r²SCAN+rVV10 force constants by finite differences in our DFT code, 3 runs (157 atoms): 1,086 to 1,909 s each on 16 vCPUs (AMD EPYC, AMD EPYC 9755, Intel Xeon)."]}